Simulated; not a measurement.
{"formula": "CoPd2O6", "space_group": "P-31m", "property": "band gap and magnetic moments under pressure", "method": {"name": "r²SCAN+U+rVV10 (U = 2.3 eV on Co), from cells of slightly less and more volume with the shape and atoms relaxed, at 0 K", "program": "dft", "known_error": "In our tests of r²SCAN on nine mostly stiff crystals without moments, the gap's dE/d ln V was on average 1.0 eV from the measured one and its dE/dP 7 meV per GPa, though a soft crystal's error per GPa can be many times that, and those tests say nothing of a magnet's slopes."}, "notes": ["Its molecules, chains or layers are only weakly bound to one another, so the modulus, and any slope per GPa, is rough.", "The remaining notes are on the crystal's structure and ground state.", "In our tests on oxides, the gap in r²SCAN with a U missed measured ones by 0.5 eV on average, and was about as often too wide as too narrow.", "r²SCAN+U+rVV10 can choose the wrong magnetic order, or give one to a crystal that really has none."], "values": {"gap_slope_with_pressure_meV_per_GPa": -39.6, "gap_slope_with_log_volume_eV": 1.83, "least_direct_gap_slope_with_log_volume_eV": 1.89, "log_moment_slope_with_log_volume": 0.44, "hydrostatic_bulk_modulus_GPa": 46.3}, "structure": {"cell": {"a": 5.148, "c": 4.226}, "sites": [["Co", "1a", 0, 0, 0], ["Pd", "2c", "1/3", "2/3", 0], ["O", "6k", 0.3193, 0, 0.2248]], "relaxed_in": "r²SCAN+U+rVV10 (U = 2.3 eV on Co)", "starting_structure": "a calculated one from the Alexandria database"}, "ground_state": {"method": "r²SCAN+U+rVV10", "program": "dft", "energy_above_hull_meV_per_atom": 100, "band_gap_eV": 1.38, "magnetic_order": "antiferromagnetic"}, "notes_on_the_results": {"notes": ["With 2% less and more volume (steps of 0.02 in ln V), and the shape and atoms relaxed, in the same magnetic order, the pressure changes by +1.04 and −0.81 GPa, which is a bulk modulus of 46.3 GPa. Each 1% of volume changes a by 0.05% and c by 0.91%.", "The r²SCAN+U+rVV10 gap changes by −38 meV when squeezed and by +36 meV when stretched, so dE/d ln V is 1.83 eV and dE/dP is −39.6 meV per GPa.", "The least direct gap changes by −38 meV when squeezed and by +37 meV when stretched, so its dE/d ln V is 1.89 eV and its dE/dP is −40.9 meV per GPa.", "The integral of the spin density's size, which is 0.17 μB per atom, changes by −0.90% when squeezed and by +0.84% when stretched, so d ln m/d ln V is 0.44."]}, "run_times": {"this_property": ["r²SCAN+U+rVV10 relaxation in a fixed cell, 9 runs (18 atoms, 180 k-points, spin-polarised): from 18 s (1 step) to 39 s (5 steps) on 16 vCPUs (AMD EPYC), summing to 3.9 min.", "r²SCAN+U+rVV10 single point with band energies, 3 runs (18 atoms, 180 k-points, bands at 55 k-points, spin-polarised): 14 to 19 s each on 16 vCPUs (AMD EPYC), summing to 51 s.", "Together these used 76 vCPU-minutes."]}}